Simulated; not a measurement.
{"formula": "Sc3MgRu2", "space_group": "P4/mmm", "property": "pair of antisites", "of": {"defect": "Mg and Sc on each other's sites", "charge": 0}, "method": {"name": "r²SCAN supercell, relaxed in a fixed cell", "program": "dft", "known_error": "It wasn't checked against measurement; in our tests larger cells changed it by up to 0.52 eV, and may change it by more where the two atoms aren't neighbours or leave their sites."}, "notes": ["Two nearby atoms of unlike elements, from among Mg, Ru and Sc, were exchanged in a supercell of 54 atoms that repeats every 9.7 Å, and all atoms were relaxed in the fixed cell.", "An element's sites are numbered in the order in which the structure lists them."], "structure": {"cell": {"a": 3.243, "c": 10.778}, "sites": [["Sc", "1a", 0, 0, 0], ["Sc", "2g", 0, 0, 0.2852], ["Mg", "1d", 0.5, 0.5, 0.5], ["Ru", "2h", 0.5, 0.5, 0.1528]], "relaxed_in": "r²SCAN", "starting_structure": "a calculated one from the Materials Project"}, "values": {"energy_to_exchange_two_nearby_atoms_eV": 1.26}, "ground_state": {"method": "r²SCAN", "program": "dft", "energy_above_hull_meV_per_atom": 0, "magnetic_order": "none"}, "notes_on_the_results": {"notes": ["The cheapest pair is Mg–Sc2 (3.26 Å), whose exchange takes 1.26 eV.", "The mean distance to the atoms that were nearest to each site goes from 3.25 to 3.26 Å with Sc on Mg's site (5 Mg and 7 Sc) and from 2.70 to 2.76 Å with Mg on Sc2's site (4 Ru).", "A learned potential (PET-OMat) gave DFT its first guesses, and found no other low minimum by pushing the atoms around this pair, leaving aside any in which it goes back. Also relaxed: Mg–Ru (3.74 Å), 0.59 eV higher; Mg–Sc1 (5.86 Å), 0.63 eV higher. That comparison is only on the relaxation's coarser k-points. Further pairs were relaxed only with that potential, which puts Ru–Sc2 (2.70 Å) and Ru–Sc1 (2.82 Å) higher, though it can misrank them."]}, "run_times": {"this_property": ["The learned potential PET-OMat, relaxations of a supercell with an antisite pair (54 atoms, 5 defect positions): 19 s on 16 vCPUs (AMD EPYC).", "r²SCAN relaxation in a fixed cell, 4 runs (54 atoms, 3×3×3 k-mesh): from 20 s (5 steps) to 85 s (4 steps) on 16 vCPUs, summing to 4.3 min.", "r²SCAN single point, 7 runs (54 atoms): from 39 s to 2.8 min (both of those: 3×3×3 k-mesh, spin-polarised) on 16 vCPUs, summing to 12 min.", "r²SCAN single point, 2 runs (6 atoms): 7 s (243 k-points) and 10 s (1,350 k-points) on 4 vCPUs (Intel Xeon).", "Together these used 4.6 vCPU-hours.", "Its runs, timed or not, include those on the perfect crystal."]}}